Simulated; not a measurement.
{"formula": "SrAu2(SO4)4", "space_group": "C2/c", "property": "large polarons", "method": {"name": "r²SCAN, by Fröhlich's model and Feynman's solution of it, from the band masses, the Born charges and the vibrations at Γ", "program": "dft", "known_error": "In our tests on six simple semiconductors and halides, the electrons' coupling lay within 20% of the value that follows from measurements in five (listed by Devreese, arXiv:cond-mat/0004497) and was half of it in CuCl (whose measured phonon we took from memory), and holes, edges of d or f bands and compounds of Pb, Bi or Po weren't tested."}, "notes": ["Spin–orbit coupling is left out. Where an edge is made of the levels of Au, other than s levels, it can change that carrier's mass severalfold, and the other values change with the mass.", "Masses are in electron masses, at the polar phonons' energy from each band edge, and α is the Fröhlich coupling. The model leaves out short-range forces, which can trap a carrier whatever its α.", "Here k is in the reciprocal vectors of the cell that is given.", "The remaining notes are on the crystal's structure and ground state.", "In our tests on compounds of Rh, Ir, Pd, Pt or Au with oxygen or a halogen, the gap in r²SCAN was typically 30 to 50% narrower than HSE06's, which may itself be too wide."], "caution": "Some of these results are doubtful; see the notes after them.", "values": {"electron_frohlich_coupling": null, "electron_polaron_binding_meV": null, "electron_polaron_mass_m_e": null, "hole_frohlich_coupling": 6.54, "hole_polaron_binding_meV": null, "hole_polaron_mass_m_e": null, "mean_longitudinal_polar_phonon_meV": 49}, "structure": {"cell": {"a": 9.8, "b": 15.754, "c": 10.566, "beta": 115.29}, "sites": [["Sr", "4e", 0, 0.371, 0.25], ["Au", "4a", 0, 0, 0], ["Au", "4c", 0.25, 0.25, 0], ["S", "8f", 0.0672, 0.1948, 0.5337], ["S", "8f", 0.2056, 0.4436, 1.005], ["O", "8f", 0.0068, 0.1186, 0.4348], ["O", "8f", 0.0365, 0.2116, 0.8944], ["O", "8f", 0.0584, 0.2643, 0.4418], ["O", "8f", 0.1267, 0.0386, 0.9037], ["O", "8f", 0.1404, 0.428, 0.1013], ["O", "8f", 0.1439, 0.4886, 0.4053], ["O", "8f", 0.1928, 0.3653, 0.9143], ["O", "8f", 0.2119, 0.1768, 0.6465]], "relaxed_in": "r²SCAN", "starting_structure": "a calculated one from the Materials Project"}, "ground_state": {"method": "r²SCAN", "program": "dft", "energy_above_hull_meV_per_atom": 0, "magnetic_order": "none"}, "notes_on_the_results": {"notes": ["ε∞ is 2.95 and ε₀ is 5.59, and 1/ε∞ − 1/ε₀, as a mean over directions, is 0.159. The longitudinal polar modes that screen most lie between 18 and 146 meV. One mean stands for them only roughly.", "Electrons, at a point near k = (0.57, 0, −0.25): by our interpolation, one of their bands is flat, or curves the other way, in some direction, so no mass is given, and the model isn't applied.", "Holes, at Γ: the conductivity mass is 5.6, and α uses ⟨√m⟩² = 4.9. Summed over the polar modes, α is 6.54, and with a mean phonon of 48 meV the length √(ħ/2mω) is 4.0 Å. The polaron is bound by 356 meV, and its mass is 64. By direction and band, the masses run from about 2.7 to 11 or more, so one mass stands for them only roughly. The polaron's binding and mass count as no value, since so strongly coupled a carrier may well trap itself and hop, which a large polaron's model doesn't describe.", "Each band within 0.12 eV of an edge is calculated out to 0.4 Å⁻¹ from it, and interpolated smoothly between the calculated directions. The conductivity mass is from the carriers' mean squared speed in those bands, by Boltzmann's weights. Their kT is set to two fifths of the phonons' energy, so that a parabolic band's current would be carried at that energy.", "For the coupling and the range of masses, a band is taken as a parabola in each direction, which understates α and the polaron's mass where it flattens further out. Where it doesn't reach the phonons' energy, the parabola is fitted where it comes nearest to that, and is rough. In the coupling, a split-off band counts by its Boltzmann factor at 300 K, or is left out if it's over 0.04 eV away and flat in some direction. A polaron's mass is the conductivity mass times the factor that Feynman's whole solution gives for the ellipsoid that best fits its band."]}, "run_times": {"this_property": ["r²SCAN DFPT Γ-point phonons, permittivity and Born charges with their ground state (46 atoms, 3×3×3 k-mesh, further k-points of its own for the field's response): 11 min on 16 vCPUs (Intel Xeon).", "r²SCAN single point with band energies, 3 runs (46 atoms, 16 k-points): from 5 s (bands at 1 k-point) to 2.5 min (bands at 197 k-points) on 16 vCPUs, summing to 4.3 min.", "r²SCAN single point with band energies (46 atoms, 16 k-points, bands at 197 k-points): 9.1 min on 16 vCPUs (Intel Xeon).", "Together these used 6.5 vCPU-hours."]}}